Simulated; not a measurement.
{"formula": "KC2N3", "space_group": "P2_1/c", "property": "relaxed structure and formation energy", "method": {"name": "r²SCAN", "program": "dft", "known_error": "On compounds other than oxides and halides in our tests, it missed measured formation enthalpies by 0.06 eV per atom and volumes by 1.6% on average. Its competing phases and elements may have used any of our builds. Put on one zero, their energies agreed within 0.13 meV per atom in nine of ten, but about one magnetic run in fifty ended in another state."}, "notes": ["A learned potential took the relaxation's first steps, and DFT finished it. No distortion of lower symmetry was looked for, except any that an order of spins or orbitals brings, so the crystal may be unstable against one.", "The hull is built from a list of measured and predicted phases of these elements, in the same method. Most of those were relaxed by a learned potential and then loosely by DFT, which in a few left the potential's cell as it was.", "A label such as K1 counts that element's sites, in the structure's order.", "The formation energy is relative to bcc K, graphite and N₂ molecules.", "The relaxed crystal is itself among the listed phases, one from the Materials Project.", "The gap in r²SCAN is typically 20 to 30% too narrow, by our tests."], "values": {"formation_energy_eV_per_atom": -0.256, "energy_above_hull_meV_per_atom": 0, "cohesive_energy_eV_per_atom": 5.33, "band_gap_eV": 4.18, "gap_is_direct": false, "least_direct_gap_eV": 4.25, "density_g_per_cm3": 1.92, "volume_Å3_per_atom": 15.17, "magnetic_order": "none", "dimensions_of_bonding": 3, "is_polar": false, "nearest_neighbours_Å": {"C–N": 1.17, "K–N": 2.76}, "neighbours": {"K1": "6 N at 2.76 to 3.15 Å [1 more N at 3.45 Å]", "K2": "7 N (6 at 2.82 to 3.01 and 1 at 3.39 Å)", "K3": "8 N at 2.86 to 3.42 Å [1 more N at 3.72 Å]", "C1, C3 and C4": "3 N at 1.34 to 1.36 Å", "C2, C5 and C6": "2 N at 1.17 to 1.30 Å (175 to 176° apart)", "N1, N2, N5 and N7": "2 C at 1.29 to 1.36 Å (115 to 119° apart) and 2 K at 2.86 to 3.15 Å", "N3 and N4": "2 C at 1.29 to 1.36 Å (115 to 120° apart) and 2 K (1 at 2.86 to 2.95 and 1 at 3.39 to 3.42 Å)", "N6, N8 and N9": "1 C at 1.17 to 1.18 Å and 3 K at 2.76 to 2.99 Å"}, "shortest_distances_of_other_pairs_Å": {"K–C": 3.15, "K–K": 3.69}, "lowest_mixture_of_other_formulas": [{"formula": "K2CN2", "space_group": "C2/m", "share_of_atoms": 0.417, "formation_energy_eV_per_atom": -0.598, "structure_is_from": "the Materials Project"}, {"formula": "N2", "space_group": "Pa-3", "share_of_atoms": 0.333, "formation_energy_eV_per_atom": -0.016, "structure_is_from": "the Materials Project"}, {"formula": "C", "share_of_atoms": 0.25}], "energy_above_that_mixture_meV_per_atom": -2}, "measured": ["Measured: volume 17.37 Å³/atom (diffraction).", "Measured: volume 15.18 Å³/atom (diffraction)."], "structure": {"cell": {"a": 3.743, "b": 11.939, "c": 24.527, "beta": 94.93}, "sites": [["K", "4e", 0.0807, 0.1501, 0.0146], ["K", "4e", 0.1332, 0.5882, 0.0992], ["K", "4e", 0.3879, 0.0008, 0.2442], ["C", "4e", 0.0341, 0.7193, 0.7932], ["C", "4e", 0.2206, 0.2438, 0.2924], ["C", "4e", 0.2364, 0.6405, 0.3507], ["C", "4e", 0.2628, 0.6779, 0.8795], ["C", "4e", 0.4345, 0.0104, 0.9027], ["C", "4e", 0.4647, 0.6288, 0.9669], ["N", "4e", 0.0912, 0.6703, 0.3008], ["N", "4e", 0.1196, 0.182, 0.7557], ["N", "4e", 0.1205, 0.6394, 0.8309], ["N", "4e", 0.2935, 0.529, 0.357], ["N", "4e", 0.3239, 0.7131, 0.392], ["N", "4e", 0.327, 0.1819, 0.3273], ["N", "4e", 0.3458, 0.5979, 0.9183], ["N", "4e", 0.4266, 0.1486, 0.4876], ["N", "4e", 0.4382, 0.5547, 0.5574]], "relaxed_in": "r²SCAN", "before_relaxation": {"source": "a calculated one from the Materials Project", "space_group": "P2_1/c", "cell": {"a": 3.723, "b": 11.908, "c": 24.55, "beta": 94.75}, "sites": [["K", "4e", 0.076, 0.1501, 0.0146], ["K", "4e", 0.1326, 0.5901, 0.0996], ["K", "4e", 0.3936, 0.0045, 0.2446], ["C", "4e", 0.0358, 0.7164, 0.7934], ["C", "4e", 0.2198, 0.2475, 0.2922], ["C", "4e", 0.2327, 0.6421, 0.3508], ["C", "4e", 0.2654, 0.6756, 0.8797], ["C", "4e", 0.4286, 0.0099, 0.9026], ["C", "4e", 0.4671, 0.6277, 0.9672], ["N", "4e", 0.0887, 0.6726, 0.3009], ["N", "4e", 0.1155, 0.1785, 0.7556], ["N", "4e", 0.1247, 0.6364, 0.8311], ["N", "4e", 0.2859, 0.5299, 0.3571], ["N", "4e", 0.3229, 0.7146, 0.3922], ["N", "4e", 0.3294, 0.1853, 0.3271], ["N", "4e", 0.3506, 0.5958, 0.9187], ["N", "4e", 0.4261, 0.1488, 0.4873], ["N", "4e", 0.4424, 0.5545, 0.5575]]}}, "notes_on_the_results": {"notes": ["Its formula gives only the ratio of its atoms. Judged by their distances, some form C6N9 groups.", "Learned potentials relaxed some other structures of this formula and put them higher, and DFT didn't calculate them, so one may still be lower. Of those with another symmetry than this one, the nearest are in space groups Pbcm and Pnma, and are estimated to lie about 125 and 125 meV per atom higher.", "No moments survive from a start with parallel spins.", "The band gap is indirect, from Γ to the zone-boundary point k = (0.5, 0, 0). The least direct gap lies at Γ. Here k is in the reciprocal axes of the conventional cell."]}, "run_times": {"relaxation_and_ground_state": ["The learned potential PET-MAD, first guess at the structure, which DFT may not use (72 atoms): 33 s on 4 vCPUs (AMD EPYC).", "r²SCAN single point, 2 runs (72 atoms): 18 s (10 k-points, spin-polarised) and 21 s (40 k-points) on 16 vCPUs (AMD EPYC).", "r²SCAN relaxation (72 atoms, 10 k-points, 8 steps): 23 s on 16 vCPUs (AMD EPYC).", "r²SCAN single point with band energies, 2 runs (72 atoms, 10 k-points): 26 s (bands at 26 k-points) and 28 s (bands at 50 k-points) on 16 vCPUs (AMD EPYC).", "Together these used 33 vCPU-minutes."]}}